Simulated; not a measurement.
{"formula": "C11H18N2Sn", "space_group": "P-1", "property": "band gap under pressure", "method": {"name": "r²SCAN+rVV10, from cells of slightly less and more volume with the shape and atoms relaxed, at 0 K", "program": "dft", "known_error": "In our tests of r²SCAN on nine mostly stiff crystals without moments, the gap's dE/d ln V was on average 1.0 eV from the measured one and its dE/dP 7 meV per GPa, though a soft crystal's error per GPa can be many times that."}, "notes": ["Its molecules, chains or layers are only weakly bound to one another, so the modulus, and any slope per GPa, is rough.", "The slopes leave out spin–orbit coupling, which can change them.", "The remaining notes are on the crystal's structure and ground state.", "In a crystal of molecules, the gap in r²SCAN+rVV10 was typically 35 to 45% narrower than by G₀W₀ in our tests."], "caution": "Some of these results are doubtful; see the notes after them.", "values": {"gap_slope_with_pressure_meV_per_GPa": -71.7, "gap_slope_with_log_volume_eV": 0.85, "least_direct_gap_slope_with_log_volume_eV": 0.85, "hydrostatic_bulk_modulus_GPa": 11.9}, "structure": {"cell": {"a": 7.431, "b": 8.918, "c": 8.959, "alpha": 105.14, "beta": 90.98, "gamma": 100.27}, "sites": [["N", "2i", 0.0928, 0.3871, 0.435], ["N", "2i", 0.2513, 0.29, 0.7057], ["H", "2i", 0.0341, 0.2441, 0.1349], ["H", "2i", 0.0463, 0.1373, 0.7816], ["H", "2i", 0.0796, 0.623, 0.0947], ["H", "2i", 0.0479, 0.1039, 0.5782], ["H", "2i", 0.1986, 0.735, 0.2729], ["H", "2i", 0.1779, 0.0329, -0.0146], ["H", "2i", 0.2388, 0.5417, 0.1859], ["H", "2i", 0.2165, 0.0424, 0.6801], ["H", "2i", 0.2469, 0.3589, 0.9485], ["H", "2i", 0.2674, 0.7835, 0.7721], ["H", "2i", 0.2843, 0.6853, 0.9189], ["H", "2i", 0.4246, 0.6547, 0.7591], ["H", "2i", 0.407, 0.9259, 0.1125], ["H", "2i", 0.4251, 0.2559, 0.8793], ["H", "2i", 0.4396, 0.4548, 0.8719], ["H", "2i", 0.4571, 0.4089, 0.6012], ["H", "2i", 0.4931, 0.0448, 0.3937], ["H", "2i", 0.4943, 0.2231, 0.6156], ["Sn", "2i", 0.0731, 0.4874, 0.6677], ["C", "2i", 0.1354, 0.6161, 0.2056], ["C", "2i", 0.1354, 0.2016, 0.1937], ["C", "2i", 0.1341, 0.1343, 0.6852], ["C", "2i", 0.1773, 0.2704, 0.3554], ["C", "2i", 0.216, 0.0808, 0.1085], ["C", "2i", 0.2891, 0.6737, 0.7948], ["C", "2i", 0.3135, 0.2099, 0.4242], ["C", "2i", 0.3428, 0.0194, 0.1793], ["C", "2i", 0.3461, 0.3429, 0.8602], ["C", "2i", 0.389, 0.2856, 0.5877], ["C", "2i", 0.3889, 0.0859, 0.3366]], "relaxed_in": "r²SCAN+rVV10", "starting_structure": "a measured one from the Crystallography Open Database"}, "ground_state": {"method": "r²SCAN+rVV10", "program": "dft", "energy_above_hull_meV_per_atom": 145, "band_gap_eV": 3.19, "band_gap_with_spin_orbit_eV": 3.19, "magnetic_order": "none"}, "notes_on_the_results": {"notes": ["With 2% less and more volume (steps of 0.02 in ln V), and the shape and atoms relaxed, the pressure changes by +0.26 and −0.21 GPa, which is a bulk modulus of 11.9 GPa. Each 1% of volume changes a by 0.42%, b by 0.30% and c by 0.26%, and the angles too.", "The r²SCAN+rVV10 gap changes by −18 meV when squeezed and by +17 meV when stretched, so dE/d ln V is 0.85 eV and dE/dP is −71.7 meV per GPa.", "The gap stays direct, so the least direct gap has nearly the same slope.", "A slope of under 1 eV in the volume is within the method's error, so even its sign is unsure."]}, "run_times": {"this_property": ["r²SCAN+rVV10 relaxation in a fixed cell, 11 runs (64 atoms, 75 k-points): from 35 s (1 step) to 2.8 min (8 steps) on 16 vCPUs (Intel Xeon), summing to 17 min.", "r²SCAN+rVV10 single point with band energies, 3 runs (64 atoms, 18 k-points): from 20 s (bands at 56 k-points) to 25 s (bands at 63 k-points) on 16 vCPUs (Intel Xeon), summing to 66 s.", "Together these used 5.0 vCPU-hours."]}}